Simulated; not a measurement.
{"fragment": "CHCHCHCHCCH", "formula": "C6H5", "face": "PtSi(011)", "about": "Part of a network of reactions for the thermal atomic layer deposition of PtSi on itself. The slab was cut from the crystal at rev-vdW-DF2's lattice (a = 5.657, b = 3.626, c = 5.967 Å), and is 8.2 Å thick, with its lowest 50% of atoms held and Si outermost. In rev-vdW-DF2 it had the lowest surface energy of 37 endings of 9 low-index faces that aren't polar, each in its smallest cell, at chemical potentials midway between those of the film's equilibria with its two neighbouring solids. In rev-vdW-DF2's tests of this slab with Cl, CO and an adatom, a finer k-mesh than the energies' moved an energy of adsorption by up to 0.02 eV (1.4%), and more held layers by 0.11 eV (9.7%), where the percentages are of those energies' mean size.", "method": "Plane-wave PAW DFT. rev-vdW-DF2 made the structures and vibrations, from starts that learned potentials proposed, and r²SCAN+rVV10, optB88-vdW and RPBE are single points on those structures. optB88-vdW is close kin to rev-vdW-DF2, so their agreement shows little, and RPBE has no dispersion, so it binds large fragments too weakly. A star marks what is adsorbed. Each fragment is alone in its cell on a clean face, where a film that grows is crowded and rough. Energies are electronic, with no zero-point energy unless they say so. The slab is Pt48Si48, with its lowest 48 atoms held, in a cell of 1.58 nm² by 25 Å, with a dipole correction. Its k-mesh is 2×2 shifted for structures and 2×2 shifted for energies, which are extrapolated from a Gaussian smearing of 0.2 eV. Each energy had a search for lower electronic states. rev-vdW-DF2's also tested for a magnet, and the other methods have spin only where it found one. Free molecules and solids were relaxed in rev-vdW-DF2 too, in cells and meshes of their own, and each method has one cutoff for them and the slab. Atoms count as bonded within 1.22 times the sum of their covalent radii plus 0.1 Å, and hollows of different stacking aren't told apart. Wavenumbers are with the slab held still, so by the reduced mass the stretch of a bond to one of its atoms is too low, by up to about half where that atom is much the lighter.", "search": "The learned potential PET-MAD relaxed 112 starts, which were made by docking it at random sites. It then tried 96 changes to the lowest. Another learned potential relaxed 144 more starts. DFT relaxed 5 of the proposed structures.", "known_errors": ["Against 9 binding energies of H, O and small molecules on Ru, Rh and Ir, derived from measurements, the mean absolute error was 0.33 eV (29% of the mean size) in rev-vdW-DF2, 0.49 (43%) in r²SCAN+rVV10, 0.33 (29%) in optB88-vdW and 0.29 (25%) in RPBE. In rev-vdW-DF2, all of them were too strong. RPBE's error is mostly that of NH₃ and two alkanes, which it binds too weakly or not at all. In rev-vdW-DF2, 7 differences between them of over 0.2 eV (0.61 on average) were 25% off, and 100% had the right sign. So rev-vdW-DF2 missed our pass mark (0.2 eV and 25%, with differences under 50% off and 85% right in sign). Trends between faces are barely tested. No measured case had a halogen, a precursor or a large ligand, or was on Mo or a compound.", "A random 75 early fragments were searched again, about three times as hard and from another seed. In rev-vdW-DF2 that found a state over 0.1 eV lower (3% of a mean formation energy) in 6 of them, by at most 0.8 eV. The larger ones among them had had about 50 to 65 starts on PET-MAD, where later ones have 112."], "first_starts_that_became_something_else_on_PET-MAD": {"cyclo[CCHCHCHCHCH]*": 5, "cyclo[C(CH)CHCHCHCH]*": 5, "CHCCHCHCCH* + H*": 1}, "formation_energy_eV": {"reaction": "6 CH4(g) → CHCHCHCHCCH* + 9.5 H2(g)", "rev-vdW-DF2": 6.67, "r²SCAN+rVV10": 7.18, "optB88-vdW": 6.55, "RPBE": 8.13, "range": "1.58 eV, 22% of their mean size (0.63 eV without RPBE)", "signs": "agree"}, "in_rev-vdW-DF2": {"bonded": "C to 1 Si (×3)", "bonds_to_the_slab_Å": {"C1–Si(s)": [1.89], "C6–Si(s)": [1.93], "C10–Si(s)": [1.87]}, "own_bonds_Å": {"C1–C3": 1.31, "C3–C4": 1.32, "C4–C6": 1.52, "C6–C8": 1.52, "C8–C10": 1.35}, "bader_charge_e": -1.87, "bader_charges_e": {"C1": -0.57, "C3": -0.29, "C4": 0.03, "C6": -0.57, "C8": -0.02, "C10": -0.72}, "work_function_eV": {"clean": 5.07, "with_it": 4.63}, "largest_move_of_a_slab_atom_Å": 0.16, "poses_and_their_eV_above_it_on_the_structures_mesh": [["C to 1 Si (×3)", 0.0], ["C to 1 Si (×3)", 0.09], ["C to 1 Si (×3)", 0.2], ["C to 1 Si (×3)", 0.25]], "structure_Å": "C1 0.00 0.00 1.84; H2 -0.26 -0.79 2.55; C3 0.50 1.17 2.17; C4 1.04 2.37 2.15; H5 0.38 3.24 2.20; C6 2.51 2.65 1.83; H7 3.14 1.88 2.30; C8 2.92 4.01 2.36; H9 2.86 4.03 3.46; C10 3.30 5.17 1.77; H11 3.50 6.00 2.46; Si(s) 0.01 -0.29 -0.02; Si(s) 2.51 2.35 -0.08; Si(s) 3.64 5.50 -0.04"}, "run_times": ["a search for a fragment's poses with the learned potential PET-MAD (107 atoms): 668 s on 16 vCPUs (AMD EPYC).", "relaxations with a learned potential, and not DFT (107 atoms): 27 s on one shared H100.", "rev-vdW-DF2 relaxation of a slab, 6 runs (96 to 107 atoms): 43 to 328 s each on 16 vCPUs (AMD EPYC, Intel Xeon).", "rev-vdW-DF2 single point on a slab, with a search for lower electronic states, 3 runs (96 to 107 atoms): 25 to 295 s each on 16 vCPUs (AMD EPYC).", "r²SCAN+rVV10 single point on a slab, with a search for lower electronic states, 2 runs (96 to 107 atoms): 137 to 278 s each on 16 vCPUs (AMD EPYC, Intel Xeon).", "optB88-vdW single point on a slab, with a search for lower electronic states, 2 runs (96 to 107 atoms): 42 to 82 s each on 16 vCPUs (AMD EPYC, Intel Xeon).", "RPBE single point on a slab, with a search for lower electronic states, 2 runs (96 to 107 atoms): 25 to 110 s each on 16 vCPUs (AMD EPYC, Intel Xeon).", "rev-vdW-DF2 force constants of an adsorbate by finite differences in the DFT code, 2 runs (107 atoms): 1,100 to 2,636 s each on 16 vCPUs (AMD EPYC, Intel Xeon)."]}